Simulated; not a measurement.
{"reaction": "P(tBu)Cl2 → PCl2 + tBu", "what": "Loss of tBu from (tert-butyl)dichlorophosphine as a radical, in the gas", "ligands": {"tBu": "tert-butyl"}, "about": "Each species is calculated as one uncharged molecule in vacuum, in its lowest form found, whatever its form in a real solid, liquid or vapour. Molecules are chosen to fill series, and some have never been made.", "series": ["Loss of tBu from M(tBu)Cl2 as a radical, in the gas", "Loss of X from PCl2X as a radical, in the gas", "Loss of tBu from P(tBu)Z2 as a radical, in the gas"], "method": {"program": "The DFT code, in Gaussian basis sets, with all electrons and scalar relativity (X2C).", "structures": "Shapes, conformers and spins were searched with the learned potential OrbMol-v2. The lowest few of each spin were then relaxed in PBE0-D3(BJ), which also gave the harmonic vibrations. That used x2c-TZVPPall on C and H, and the energies' basis on other atoms.", "energies": "Single points on those structures, each with a search for lower electronic states, in x2c-TZVPPall (quadruple zeta from K on) with added diffuse functions, and with no counterpoise correction. Open shells are unrestricted, and so is a singlet where that lowers it. Each species has the spin that is lowest in ωB97M-V, which is the main method. ωB97M(2) is a double hybrid.", "CCSD(T)": "On restricted Hartree–Fock orbitals, in x2c-TZVPPall, plus MP2's change on going to x2c-QZVPPall with added diffuse functions. Hf to Hg instead have cc-pwCVTZ-PP and cc-pwCVQZ-PP, with core potentials. The valence is correlated, with any shells just under it, and the rest is frozen. It isn't extrapolated to a complete basis.", "thermal_terms": "An ideal gas at 1 bar, of rigid rotors with PBE0-D3(BJ)'s unscaled harmonic vibrations. The entropy of modes under about 100 cm⁻¹ is damped by Grimme's formula. Only one conformer counts, so entropies and free energies of floppy molecules are rough. All the methods share these terms, and the spin–orbit shift.", "charges_and_bond_orders": "Intrinsic charges and spin populations come from the DFT code's own form of intrinsic atomic orbitals, and bond orders are Wiberg–Mayer indices in similar orbitals.", "spin_orbit_coupling": "Only degenerate radicals' first-order lowering is counted, from their PBE0 orbitals, or for a free atom from the DFT code's built-in PBE atom."}, "check_against_measurements": "On 36 measured main-group bond enthalpies (nearly all to H, halogens or alkyls, and none of them to Ga or In), ωB97M-V is off by a mean of 10 kJ/mol (3.1%), and passes the marks that were set beforehand. Its changes between like molecules are 18% off, and 40 of the 40 clear ones have the right sign. The other methods' mean errors are PBE0-D3(BJ) 4.7% on 39, r²SCAN-D4 5.4% on 39, ωB97M(2) 3.3%, CCSD(T) 3.3% on 38. Cases that the two ωB97M functionals were probably fitted to don't count for those.", "check_of_the_search": "Of 139 random reactions that were searched again, with 2.5 times the effort and other random starts, 0 of 263 species and 2 of 32 saddles came out over 4 kJ/mol lower. The largest fall in a barrier was 41 kJ/mol (13%). The reaction enthalpies moved by a mean of 0.1 kJ/mol (0.04%). That leaves out 1 whose repeat hadn't ended.", "products_less_reactants": {"enthalpy_at_298_K_kJ_per_mol": {"ωB97M-V": 274.5, "PBE0-D3(BJ)": 254.0, "r²SCAN-D4": 235.7, "ωB97M(2)": 283.0, "CCSD(T)": 276.8}, "agreement": "The 5 values agree on its sign. They span 47 kJ/mol, or 17% of ωB97M-V's.", "its_parts_kJ_per_mol": {"ωB97M-V electronic energy": 287.2, "spin–orbit shift": 0.0, "PBE0-D3(BJ) zero-point energy": -16.3, "heating to 298 K": 3.6}, "PBE0-D3(BJ)_entropy_at_298_K_J_per_mol_K": 203, "ωB97M-V_Gibbs_energy_at_1_bar_kJ_per_mol": {"298 K": 214, "500 K": 173, "700 K": 133}, "D3(BJ)_dispersion's_part_of_PBE0's_value_kJ_per_mol": 20.8}, "the_broken_bond_in_PBE0-D3(BJ)": {"ligand": "tBu", "distances_Å": {"P–C": 1.865}, "bond_order": 0.9, "relaxed_force_constant_N_per_m": 232, "ligand's_intrinsic_charge_e": -0.1, "ligand's_Bader_charge_e": -0.29, "electronic_energy_to_part_the_unrelaxed_fragments_kJ_per_mol": 299, "their_relaxation_afterwards_kJ_per_mol": {"the rest": -2, "the ligand": -31}}, "ceilings_on_the_rate": {"method": "A rough ceiling, as no path was searched: the equilibrium constant, times the rate at which the two products would rejoin if every collision of hard spheres 5 Å across did so, and at most kT/h. A barrier to rejoining, a change of spin or the need to line up makes the real rate lower, perhaps by powers of ten. It's the forward rate alone, in the high-pressure limit, so a small molecule at a reactor's pressure can be far slower, and a surface far faster. The rates aren't checked against measurements, and an error of 10 kJ/mol changes one 8-fold at 300 °C. The methods share their entropies, whose error can be tenfold too, and isn't in the spread.", "200 °C": {"log10_of_the_rate_per_s": {"ωB97M-V": -9.9, "PBE0-D3(BJ)": -7.6, "r²SCAN-D4": -5.6, "ωB97M(2)": -10.8, "CCSD(T)": -10.2}, "spread_across_methods_in_powers_of_ten": 5.2, "in_ωB97M-V": {"set_by": "the products' parting", "ΔH_kJ_per_mol": 273, "log10_of_the_prefactor_of_exp(−ΔH/RT)_per_s": 20.2}}, "300 °C": {"log10_of_the_rate_per_s": {"ωB97M-V": -4.7, "PBE0-D3(BJ)": -2.8, "r²SCAN-D4": -1.1, "ωB97M(2)": -5.5, "CCSD(T)": -4.9}, "spread_across_methods_in_powers_of_ten": 4.3, "in_ωB97M-V": {"set_by": "the products' parting", "ΔH_kJ_per_mol": 272, "log10_of_the_prefactor_of_exp(−ΔH/RT)_per_s": 20.1}}, "400 °C": {"log10_of_the_rate_per_s": {"ωB97M-V": -1.0, "PBE0-D3(BJ)": 0.6, "r²SCAN-D4": 2.0, "ωB97M(2)": -1.7, "CCSD(T)": -1.2}, "spread_across_methods_in_powers_of_ten": 3.7, "in_ωB97M-V": {"set_by": "the products' parting", "ΔH_kJ_per_mol": 271, "log10_of_the_prefactor_of_exp(−ΔH/RT)_per_s": 20.0}}}, "species": [{"species": "P(tBu)Cl2", "name": "(tert-butyl)dichlorophosphine", "formula": "C4H9Cl2P", "spin": "singlet", "starts_relaxed": {"by the learned potential": 24, "by DFT, until clearly higher": 1}, "in_PBE0-D3(BJ)": {"bonds_to_the_centre": [{"ligand": "tBu", "count": 1, "distances_Å": {"P–C": 1.865}, "bond_order": 0.9, "relaxed_force_constant_N_per_m": 232, "ligand's_intrinsic_charge_e": -0.1}, {"ligand": "Cl", "count": 2, "distances_Å": {"P–Cl": 2.064}, "bond_order": 0.91, "relaxed_force_constant_N_per_m": 237, "ligand's_intrinsic_charge_e": -0.27}], "angles_degrees": {"C–P–Cl": [101], "Cl–P–Cl": [101]}, "centre's_charge_e": {"intrinsic": 0.64, "Bader": 1.45}, "dipole_moment_D": 2.56, "highest_filled_level_eV": -7.25, "orbital_gap_eV": 6.42, "zero_point_energy_kJ_per_mol": 329.8, "entropy_at_298_K_J_per_mol_K": 398, "strongest_harmonic_infrared_bands_[cm⁻¹,km/mol]": [[516, 158], [1391, 26], [3040, 32], [3047, 25], [3110, 29]], "atoms_Å": "P 0.000 0.000 0.000; C -2.800 0.371 -0.470; C -1.548 -0.308 -0.994; C -1.713 -1.828 -0.999; C -1.212 0.179 -2.403; H -2.690 1.455 -0.456; H -3.044 0.036 0.539; H -3.642 0.124 -1.122; H -0.802 -2.335 -1.330; H -1.978 -2.207 -0.011; H -2.513 -2.098 -1.693; H -2.017 -0.111 -3.083; H -1.111 1.264 -2.440; H -0.286 -0.266 -2.778; Cl -0.646 -0.491 1.897; Cl -0.008 2.061 0.113"}}, {"species": "PCl2", "name": "phosphorus dichloride", "formula": "Cl2P", "spin": "doublet", "⟨S²⟩_in_ωB97M-V": 0.753, "starts_relaxed": {"by the learned potential": 8, "by DFT, until clearly higher": 3}, "in_PBE0-D3(BJ)": {"bonds_to_the_centre": [{"ligand": "Cl", "count": 2, "distances_Å": {"P–Cl": 2.034}, "bond_order": 1.05, "relaxed_force_constant_N_per_m": 269, "ligand's_intrinsic_charge_e": -0.21}], "angles_degrees": {"Cl–P–Cl": [102]}, "centre's_charge_e": {"intrinsic": 0.42, "Bader": 1.13}, "centre's_intrinsic_spin_population": 0.84, "dipole_moment_D": 0.57, "highest_filled_level_eV": -6.64, "orbital_gap_eV": 3.46, "zero_point_energy_kJ_per_mol": 7.6, "entropy_at_298_K_J_per_mol_K": 287, "strongest_harmonic_infrared_bands_[cm⁻¹,km/mol]": [[207, 1], [524, 145], [534, 38]], "atoms_Å": "P 0.000 0.000 0.000; Cl -0.631 -0.293 1.912; Cl 1.690 -1.129 -0.078"}}, {"species": "tBu", "name": "tert-butyl radical", "formula": "C4H9", "smiles": "C[C](C)C", "spin": "doublet", "⟨S²⟩_in_ωB97M-V": 0.754}], "run_times": ["search over shapes, conformers and spins, with the learned potential OrbMol-v2, 3 runs (3 to 16 atoms): 9 to 63 s each on 4 vCPUs (AMD EPYC).", "PBE0-D3(BJ) relaxations and vibrations, in the DFT code (16 atoms): 176 s on 8 vCPUs (Intel Xeon).", "single points in four functionals, with PBE0's charges and bond orders, in the DFT code (16 atoms): 90 s on 8 vCPUs (AMD EPYC).", "PBE0-D3(BJ) relaxations and vibrations, in the DFT code, 2 runs (3 to 13 atoms): 29 to 42 s each on 4 vCPUs (AMD EPYC).", "single points in four functionals, with PBE0's charges and bond orders, in the DFT code, 2 runs (3 to 13 atoms): 11 to 39 s each on 4 vCPUs (AMD EPYC).", "CCSD(T) in a triple-zeta basis, and MP2 in a quadruple-zeta one, in the DFT code (16 atoms): 183 s on 16 vCPUs (AMD EPYC).", "CCSD(T) in a triple-zeta basis, and MP2 in a quadruple-zeta one, in the DFT code (3 atoms): 9 s on 4 vCPUs (AMD EPYC).", "CCSD(T) in a triple-zeta basis, and MP2 in a quadruple-zeta one, in the DFT code (13 atoms): 83 s on 8 vCPUs (AMD EPYC).", "PBE0-D3(BJ) single points of the two unrelaxed fragments, in the DFT code (3 atoms): 9 s on 4 vCPUs (AMD EPYC)."]}